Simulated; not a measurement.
{"formula": "MnNi14Ge", "space_group": "P4/mmm", "property": "plasma frequency and Fermi velocity", "method": {"name": "r²SCAN", "program": "The DFT code and BoltzTraP2 26.3.1", "known_error": "In our tests on 28 metals, its plasma frequencies missed the measured ones by 13% in the median and were mostly too high, most of all in the magnets Fe and FeSn, at 1.7 and 2.6 times the measured."}, "notes": ["BoltzTraP2 interpolated the bands from 735 irreducible k-points. The sums over the Fermi surface are at 300 K, without spin–orbit coupling. The plasma frequency is Drude's, unscreened. All electrons are taken to have one mean free path λ, which isn't calculated. Correlations that make electrons heavier are left out.", "These are the figures of the magnetic order that is given, and can change much with that order.", "The remaining notes are on the crystal's structure and ground state.", "r²SCAN can give a metal moments that are too large, or that the real one lacks, and can choose the wrong order."], "values": {"plasma_frequency_eV": 4.36, "rms_fermi_velocity_1e5_m_per_s": 2.56, "resistivity_times_mean_free_path_1e-16_ohm_m2": 10.1, "lowest_plasma_frequency_eV": 4.32, "highest_plasma_frequency_eV": 4.37, "resistivity_times_mean_free_path_along_best_axis_1e-16_ohm_m2": 9.75, "resistivity_times_mean_free_path_along_worst_axis_1e-16_ohm_m2": 10.9, "spin_polarisation_of_current_percent": 64}, "structure": {"cell": {"a": 4.967, "c": 7.033}, "sites": [["Mn", "1a", 0, 0, 0], ["Ni", "1b", 0, 0, 0.5], ["Ni", "1d", 0.5, 0.5, 0.5], ["Ni", "2e", 0, 0.5, 0.5], ["Ni", "2f", 0, 0.5, 0], ["Ni", "8r", 0.2506, 0.2506, 0.2555], ["Ge", "1c", 0.5, 0.5, 0]], "relaxed_in": "r²SCAN", "starting_structure": "a calculated one from the Alexandria database"}, "ground_state": {"method": "r²SCAN", "program": "dft", "energy_above_hull_meV_per_atom": 31, "magnetic_order": "ferromagnetic"}, "notes_on_the_results": {"notes": ["The plasma frequency is 4.37 eV in the ab plane and 4.32 along c, with a root mean square of 4.36.", "The resistivity times λ is 9.75 × 10⁻¹⁶ Ω m² in the ab plane and 10.9 along c, with a harmonic mean of 10.1.", "The mean plasma frequency is 3.94 eV for the majority spin and 1.86 eV for the minority spin, which add in squares. In these sums the two spins have 0.16 and 1.04 states per eV and atom, with root-mean-square velocities of 6.28 and 1.17 × 10⁵ m/s. With one relaxation time, the current's spin polarisation is 64%, in favour of the majority spin."]}, "run_times": {"this_property": ["r²SCAN single point with band energies, 13 runs (16 atoms, 1,210 k-points, spin-polarised): from 44 s (bands at 140 k-points) to 64 s (bands at 245 k-points) on 16 vCPUs (AMD EPYC), summing to 12 min.", "BoltzTraP2, band interpolation and Boltzmann transport, 4 runs (16 atoms, 26 bands): from 13 s (60 irreducible k-points) to 29 s (735 irreducible k-points) on 4 vCPUs (AMD EPYC), summing to 74 s.", "Together these used 3.4 vCPU-hours."]}}